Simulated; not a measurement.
{"material": "amorphous Sr₀.₇Dy₀.₃O₁.₁₅ on 4H-SiC", "family": "amorphous insulators on GaN and silicon carbide", "design": {"channel": "4H-SiC", "host": "Sr", "guest": "Dy", "share": 0.3, "nitrogen": 0}, "what": "one periodic stack of amorphous Sr₀.₇Dy₀.₃O₁.₁₅ and 4H-SiC(0001), with two interfaces", "formula": "Dy12Sr28C120H24O58Si120", "method": "Quenched from the melt with the learned potential PET-MAD, and partly relaxed in r²SCAN (our DFT code) with the channel's inner planes held. The barriers use this stack's line-up, HSE06 edges for the channel, and dielectric-dependent PBE0 edges for the vibrating glass. The channel is two mirrored halves, whose backs are capped with hydrogen and face each other across a gap.", "check_against_measurements": {"summary": "Barriers for holes were compared with 18 photoemission values from three groups, mostly of simple oxides on GaN. A change of insulator within one group's values was 0.63 eV off, against 1.03 eV for predicting no change, but among the metal oxides alone it was hardly better than predicting no change. Barriers for electrons failed the same check (1.6 eV off, no better than no change), and oxynitrides, the interface's own dipole and the other properties are unchecked.", "properties": {"barrier for holes": {"bar": "missed, with an error in a change of 0.63 eV, where 0.5 was allowed and predicting no change gives 1.03", "least_change_taken_as_resolved": "0.65 eV"}}, "failed": {"barrier for electrons": "an error in a change of 1.63 eV, against a bar of 0.50 and 1.60 for predicting no change"}}, "known_limit": "Against 12 measured cases on GaN and SiC, ten of this method's conduction edges were within about 0.8 eV, as often high as low. MgO's was about 3 eV too low, and that of an oxide of Al and Ti 1.5 eV too high. So a change in the barrier for electrons between insulators was no better than predicting none. Where our DFT code holds a lanthanide's 4f shell in the core, it uses pslibrary's PAW files with an added f projector. That projector was set by agreement with VASP, so a repeat in VASP isn't wholly independent.", "caveats": ["The learned potential treated Dy as Y. DFT has Dy with its 4f shell in the core, so the edges leave out any 4f levels.", "By our own rule, a cell is partly crystallised if its cations' strongest Bragg peak is over half a perfect crystal's. Glassy ones have 0.15 to 0.4 of it, and some lie between.", "The hybrid's gaps of these glasses can miss those of real films by about 2 eV either way. Silica's is 9.9 eV against a measured 8.9 (Afanas'ev and Stesmans, 2000), and MgO's barriers on GaN are 2.3 eV for holes and 0.1 for electrons, against a measured 1.2 and 2.8 (Supardan and colleagues, 2019)."], "quench_ps": 13.8, "partly_crystallised": false, "strongest_bragg_peak_of_the_cations": 0.257, "barriers_ev": {"electrons": 0.499, "holes": 0.819}, "r2scan_gap_at_one_k_point_ev": 0.497, "largest_force_left_ev_angstrom": 0.118, "structure_from_learned_potential": {"lattice_angstrom": [[9.228, 5.328, 0.0], [-9.228, 5.328, 0.0], [0.0, 0.0, 48.413]], "sites_fractional": [["Si", 0.9999, 0.5053, 0.568], ["Si", 0.1685, 0.8435, 0.5677], ["Si", 0.9981, 0.0012, 0.5558], ["Si", 0.1689, 0.3409, 0.5692], ["Si", 0.3353, 0.6726, 0.5675], ["Si", 0.3365, 0.1715, 0.5677], ["Si", 0.5002, 0.5055, 0.5667], ["Si", 0.6668, 0.8337, 0.5653], ["Si", 0.4992, 0.002, 0.5666], ["Si", 0.6602, 0.335, 0.5672], ["Si", 0.8295, 0.6656, 0.5659], ["Si", 0.8336, 0.1714, 0.5683], ["C", 0.1665, 0.6731, 0.5545], ["C", 0.3342, 0.0051, 0.5535], ["C", 0.167, 0.1709, 0.5544], ["C", 0.332, 0.5029, 0.5539], ["C", 0.5015, 0.8364, 0.5531], ["C", 0.4965, 0.337, 0.553], ["C", 0.6665, 0.6686, 0.5524], ["C", 0.8317, 0.0045, 0.5528], ["C", 0.6675, 0.1693, 0.554], ["C", 0.8323, 0.5007, 0.5536], ["C", 0.9985, 0.8332, 0.5525], ["C", 0.0011, 0.3369, 0.5551], ["Si", 0.1668, 0.6679, 0.515], ["Si", 0.3341, 0.001, 0.5145], ["Si", 0.1682, 0.169, 0.5138], ["Si", 0.3327, 0.5005, 0.5148], ["Si", 0.4996, 0.8333, 0.5143], ["Si", 0.4995, 0.3338, 0.5144], ["Si", 0.6657, 0.666, 0.5139], ["Si", 0.8319, 0.001, 0.5131], ["Si", 0.667, 0.1675, 0.5148], ["Si", 0.8329, 0.4995, 0.5146], ["Si", 0.9999, 0.8319, 0.5131], ["Si", 0.0002, 0.3346, 0.5151], ["C", 0.1667, 0.5, 0.5011], ["C", 0.3333, 0.8333, 0.5011], ["C", 0.1667, 1.0, 0.5011], ["C", 0.3333, 0.3333, 0.5011], ["C", 0.5, 0.6667, 0.5011], ["C", 0.5, 0.1667, 0.5011], ["C", 0.6667, 0.5, 0.5011], ["C", 0.8333, 0.8333, 0.5011], ["C", 0.6667, 1.0, 0.5011], ["C", 0.8333, 0.3333, 0.5011], ["C", 0.0, 0.6667, 0.5011], ["C", 0.0, 0.1667, 0.5011], ["Si", 0.1667, 0.5, 0.462], ["Si", 0.3333, 0.8333, 0.462], ["Si", 0.1667, 1.0, 0.462], ["Si", 0.3333, 0.3333, 0.462], ["Si", 0.5, 0.6667, 0.462], ["Si", 0.5, 0.1667, 0.462], ["Si", 0.6667, 0.5, 0.462], ["Si", 0.8333, 0.8333, 0.462], ["Si", 0.6667, 1.0, 0.462], ["Si", 0.8333, 0.3333, 0.462], ["Si", 0.0, 0.6667, 0.462], ["Si", 0.0, 0.1667, 0.462], ["C", 0.1667, 0.6667, 0.449], ["C", 0.3333, 0.0, 0.449], ["C", 0.1667, 0.1667, 0.449], ["C", 0.3333, 0.5, 0.449], ["C", 0.5, 0.8333, 0.449], ["C", 0.5, 0.3333, 0.449], ["C", 0.6667, 0.6667, 0.449], ["C", 0.8333, 0.0, 0.449], ["C", 0.6667, 0.1667, 0.449], ["C", 0.8333, 0.5, 0.449], ["C", 0.0, 0.8333, 0.449], ["C", 0.0, 0.3333, 0.449], ["Si", 0.1667, 0.6667, 0.41], ["Si", 0.3333, 0.0, 0.41], ["Si", 0.1667, 0.1667, 0.41], ["Si", 0.3333, 0.5, 0.41], ["Si", 0.5, 0.8333, 0.41], ["Si", 0.5, 0.3333, 0.41], ["Si", 0.6667, 0.6667, 0.41], ["Si", 0.8333, 0.0, 0.41], ["Si", 0.6667, 0.1667, 0.41], ["Si", 0.8333, 0.5, 0.41], ["Si", 0.0, 0.8333, 0.41], ["Si", 0.0, 0.3333, 0.41], ["C", 1.0, 0.5, 0.3971], ["C", 0.1667, 0.8333, 0.3971], ["C", 0.0, 0.0, 0.3971], ["C", 0.1667, 0.3333, 0.3971], ["C", 0.3333, 0.6667, 0.3971], ["C", 0.3333, 0.1667, 0.3971], ["C", 0.5, 0.5, 0.3971], ["C", 0.6667, 0.8333, 0.3971], ["C", 0.5, 1.0, 0.3971], ["C", 0.6667, 0.3333, 0.3971], ["C", 0.8333, 0.6667, 0.3971], ["C", 0.8333, 0.1667, 0.3971], ["Si", 1.0, 0.5, 0.358], ["Si", 0.1667, 0.8333, 0.358], ["Si", 0.0, 0.0, 0.358], ["Si", 0.1667, 0.3333, 0.358], ["Si", 0.3333, 0.6667, 0.358], ["Si", 0.3333, 0.1667, 0.358], ["Si", 0.5, 0.5, 0.358], ["Si", 0.6667, 0.8333, 0.358], ["Si", 0.5, 1.0, 0.358], ["Si", 0.6667, 0.3333, 0.358], ["Si", 0.8333, 0.6667, 0.358], ["Si", 0.8333, 0.1667, 0.358], ["C", 0.1667, 0.6667, 0.345], ["C", 0.3333, 0.0, 0.345], ["C", 0.1667, 0.1667, 0.345], ["C", 0.3333, 0.5, 0.345], ["C", 0.5, 0.8333, 0.345], ["C", 0.5, 0.3333, 0.345], ["C", 0.6667, 0.6667, 0.345], ["C", 0.8333, 0.0, 0.345], ["C", 0.6667, 0.1667, 0.345], ["C", 0.8333, 0.5, 0.345], ["C", 0.0, 0.8333, 0.345], ["C", 0.0, 0.3333, 0.345], ["H", 0.1667, 0.6667, 0.3229], ["H", 0.3333, 0.0, 0.3229], ["H", 0.1667, 0.1667, 0.3229], ["H", 0.3333, 0.5, 0.3229], ["H", 0.5, 0.8333, 0.3229], ["H", 0.5, 0.3333, 0.3229], ["H", 0.6667, 0.6667, 0.3229], ["H", 0.8333, 0.0, 0.3229], ["H", 0.6667, 0.1667, 0.3229], ["H", 0.8333, 0.5, 0.3229], ["H", 0.0, 0.8333, 0.3229], ["H", 0.0, 0.3333, 0.3229], ["Si", 0.0034, 0.5005, 0.9993], ["Si", 0.1663, 0.832, 0.9989], ["Si", 0.9977, 0.9982, 0.9997], ["Si", 0.1666, 0.3318, 0.0082], ["Si", 0.3305, 0.6624, 0.9987], ["Si", 0.3338, 0.1675, 0.9991], ["Si", 0.5056, 0.5008, 0.9984], ["Si", 0.6667, 0.836, 0.9979], ["Si", 0.4968, 0.0012, 0.9973], ["Si", 0.6687, 0.3347, 0.0083], ["Si", 0.8337, 0.6716, 0.9993], ["Si", 0.8327, 0.168, 0.9993], ["C", 0.1668, 0.6657, 0.013], ["C", 0.3326, 0.001, 0.0123], ["C", 0.1665, 0.1644, 0.0135], ["C", 0.3366, 0.4984, 0.013], ["C", 0.4981, 0.8337, 0.0113], ["C", 0.5006, 0.3339, 0.0134], ["C", 0.6661, 0.6685, 0.0124], ["C", 0.8327, 0.0017, 0.0127], ["C", 0.6659, 0.1654, 0.0131], ["C", 0.8363, 0.503, 0.0129], ["C", 0.0007, 0.8341, 0.013], ["C", 0.9997, 0.3334, 0.0134], ["Si", 0.1672, 0.6673, 0.0516], ["Si", 0.3331, 0.9995, 0.0513], ["Si", 0.1663, 0.165, 0.0528], ["Si", 0.335, 0.5011, 0.0526], ["Si", 0.4993, 0.8336, 0.0509], ["Si", 0.4996, 0.3335, 0.0528], ["Si", 0.6667, 0.6678, 0.0514], ["Si", 0.8327, 0.9995, 0.0515], ["Si", 0.6657, 0.1647, 0.0526], ["Si", 0.8348, 0.5019, 0.0526], ["Si", 0.9999, 0.8335, 0.0517], ["Si", 0.9996, 0.3334, 0.0528], ["C", 0.1667, 0.5, 0.0649], ["C", 0.3333, 0.8333, 0.0649], ["C", 0.1667, 1.0, 0.0649], ["C", 0.3333, 0.3333, 0.0649], ["C", 0.5, 0.6667, 0.0649], ["C", 0.5, 0.1667, 0.0649], ["C", 0.6667, 0.5, 0.0649], ["C", 0.8333, 0.8333, 0.0649], ["C", 0.6667, 1.0, 0.0649], ["C", 0.8333, 0.3333, 0.0649], ["C", 0.0, 0.6667, 0.0649], ["C", 0.0, 0.1667, 0.0649], ["Si", 0.1667, 0.5, 0.104], ["Si", 0.3333, 0.8333, 0.104], ["Si", 0.1667, 1.0, 0.104], ["Si", 0.3333, 0.3333, 0.104], ["Si", 0.5, 0.6667, 0.104], ["Si", 0.5, 0.1667, 0.104], ["Si", 0.6667, 0.5, 0.104], ["Si", 0.8333, 0.8333, 0.104], ["Si", 0.6667, 1.0, 0.104], ["Si", 0.8333, 0.3333, 0.104], ["Si", 0.0, 0.6667, 0.104], ["Si", 0.0, 0.1667, 0.104], ["C", 0.1667, 0.6667, 0.117], ["C", 0.3333, 0.0, 0.117], ["C", 0.1667, 0.1667, 0.117], ["C", 0.3333, 0.5, 0.117], ["C", 0.5, 0.8333, 0.117], ["C", 0.5, 0.3333, 0.117], ["C", 0.6667, 0.6667, 0.117], ["C", 0.8333, 0.0, 0.117], ["C", 0.6667, 0.1667, 0.117], ["C", 0.8333, 0.5, 0.117], ["C", 0.0, 0.8333, 0.117], ["C", 0.0, 0.3333, 0.117], ["Si", 0.1667, 0.6667, 0.156], ["Si", 0.3333, 0.0, 0.156], ["Si", 0.1667, 0.1667, 0.156], ["Si", 0.3333, 0.5, 0.156], ["Si", 0.5, 0.8333, 0.156], ["Si", 0.5, 0.3333, 0.156], ["Si", 0.6667, 0.6667, 0.156], ["Si", 0.8333, 0.0, 0.156], ["Si", 0.6667, 0.1667, 0.156], ["Si", 0.8333, 0.5, 0.156], ["Si", 0.0, 0.8333, 0.156], ["Si", 0.0, 0.3333, 0.156], ["C", 1.0, 0.5, 0.1689], ["C", 0.1667, 0.8333, 0.1689], ["C", 0.0, 0.0, 0.1689], ["C", 0.1667, 0.3333, 0.1689], ["C", 0.3333, 0.6667, 0.1689], ["C", 0.3333, 0.1667, 0.1689], ["C", 0.5, 0.5, 0.1689], ["C", 0.6667, 0.8333, 0.1689], ["C", 0.5, 1.0, 0.1689], ["C", 0.6667, 0.3333, 0.1689], ["C", 0.8333, 0.6667, 0.1689], ["C", 0.8333, 0.1667, 0.1689], ["Si", 1.0, 0.5, 0.208], ["Si", 0.1667, 0.8333, 0.208], ["Si", 0.0, 0.0, 0.208], ["Si", 0.1667, 0.3333, 0.208], ["Si", 0.3333, 0.6667, 0.208], ["Si", 0.3333, 0.1667, 0.208], ["Si", 0.5, 0.5, 0.208], ["Si", 0.6667, 0.8333, 0.208], ["Si", 0.5, 1.0, 0.208], ["Si", 0.6667, 0.3333, 0.208], ["Si", 0.8333, 0.6667, 0.208], ["Si", 0.8333, 0.1667, 0.208], ["C", 0.1667, 0.6667, 0.2211], ["C", 0.3333, 0.0, 0.2211], ["C", 0.1667, 0.1667, 0.2211], ["C", 0.3333, 0.5, 0.2211], ["C", 0.5, 0.8333, 0.2211], ["C", 0.5, 0.3333, 0.2211], ["C", 0.6667, 0.6667, 0.2211], ["C", 0.8333, 0.0, 0.2211], ["C", 0.6667, 0.1667, 0.2211], ["C", 0.8333, 0.5, 0.2211], ["C", 0.0, 0.8333, 0.2211], ["C", 0.0, 0.3333, 0.2211], ["H", 0.1667, 0.6667, 0.2432], ["H", 0.3333, 0.0, 0.2432], ["H", 0.1667, 0.1667, 0.2432], ["H", 0.3333, 0.5, 0.2432], ["H", 0.5, 0.8333, 0.2432], ["H", 0.5, 0.3333, 0.2432], ["H", 0.6667, 0.6667, 0.2432], ["H", 0.8333, 0.0, 0.2432], ["H", 0.6667, 0.1667, 0.2432], ["H", 0.8333, 0.5, 0.2432], ["H", 0.0, 0.8333, 0.2432], ["H", 0.0, 0.3333, 0.2432], ["Dy", 0.9741, 0.6308, 0.9383], ["Sr", 0.3285, 0.5326, 0.7518], ["O", 0.833, 0.6722, 0.5991], ["O", 0.6168, 0.6996, 0.7175], ["O", 0.7664, 0.913, 0.9018], ["O", 0.374, 0.533, 0.8397], ["O", 0.6396, 0.331, 0.5998], ["Dy", 0.6034, 0.3317, 0.7664], ["O", 0.6787, 0.8465, 0.9646], ["O", 0.1329, 0.1224, 0.7783], ["O", 0.408, 0.1839, 0.9056], ["O", 0.0271, 0.5427, 0.841], ["O", 0.1435, 0.9181, 0.7311], ["O", 0.0022, 0.5067, 0.6021], ["O", 0.8307, 0.5626, 0.7126], ["O", 0.3241, 0.1732, 0.6012], ["O", 0.2861, 0.7069, 0.7248], ["O", 0.321, 0.4885, 0.6589], ["Sr", 0.8261, 0.8981, 0.6903], ["Dy", 0.9484, 0.4878, 0.7982], ["O", 0.411, 0.5788, 0.9064], ["Dy", 0.2821, 0.8542, 0.7565], ["Sr", 0.2764, 0.2975, 0.813], ["O", 0.0592, 0.9213, 0.8587], ["O", 0.1953, 0.3041, 0.7284], ["Dy", 0.6873, 0.6882, 0.6295], ["O", 0.3193, 0.6332, 0.9661], ["Sr", 0.98, 0.2152, 0.7616], ["O", 0.8209, 0.091, 0.719], ["O", 0.1264, 0.4554, 0.7836], ["O", 0.9087, 0.841, 0.6491], ["O", 0.4338, 0.2102, 0.8364], ["Sr", 0.6578, 0.6643, 0.9296], ["Sr", 0.7294, 0.2383, 0.6999], ["Sr", 0.5081, 0.3985, 0.8702], ["O", 0.2357, 0.7461, 0.6558], ["O", 0.5376, 0.2996, 0.7227], ["O", 0.0049, 0.0081, 0.9665], ["O", 0.3368, 0.1885, 0.9664], ["Dy", 0.2678, 0.1529, 0.7431], ["Dy", 0.617, 0.5043, 0.7008], ["O", 0.176, 0.339, 0.6033], ["O", 0.509, 0.5208, 0.6002], ["Sr", 0.187, 0.0194, 0.9318], ["Sr", 0.7915, 0.3419, 0.6327], ["Sr", 0.1549, 0.4424, 0.8664], ["Sr", 0.0798, 0.656, 0.6969], ["Sr", 0.9238, 0.6599, 0.8691], ["Sr", 0.1195, 0.2908, 0.6833], ["Sr", 0.0068, 0.7013, 0.6323], ["Sr", 0.5505, 0.7493, 0.8677], ["Dy", 0.9723, 0.0463, 0.8748], ["O", 0.1633, 0.8239, 0.9657], ["Sr", 0.9011, 0.733, 0.7513], ["O", 0.7787, 0.5381, 0.7844], ["Dy", 0.1896, 0.5389, 0.6313], ["O", 0.698, 0.6367, 0.8544], ["O", 0.9959, 0.4304, 0.6667], ["O", 0.6857, 0.8432, 0.5987], ["O", 0.7639, 0.2617, 0.7841], ["O", 0.1021, 0.7438, 0.7862], ["Sr", 0.629, 0.6219, 0.8063], ["Sr", 0.2833, 0.6857, 0.8169], ["Sr", 0.3507, 0.0105, 0.6371], ["O", 0.4405, 0.8859, 0.8486], ["O", 0.9963, 0.4884, 0.9664], ["O", 0.4476, 0.8246, 0.7806], ["Dy", 0.3907, 0.3581, 0.6328], ["O", 0.8327, 0.1588, 0.6024], ["O", 0.4134, 0.0932, 0.7688], ["O", 0.775, 0.5166, 0.914], ["O", 0.6085, 0.484, 0.6559], ["O", 0.8353, 0.671, 0.9663], ["O", 0.8299, 0.1822, 0.9665], ["O", 0.6181, 0.1193, 0.6577], ["Sr", 0.4265, 0.7219, 0.6837], ["O", 0.141, 0.7722, 0.9093], ["Sr", 0.0589, 0.056, 0.6186], ["Sr", 0.0268, 0.9185, 0.8069], ["O", 0.1594, 0.8699, 0.6006], ["O", 0.4929, 0.9952, 0.6001], ["O", 0.3385, 0.6765, 0.6006], ["Sr", 0.5768, 0.2744, 0.9399], ["Dy", 0.8578, 0.0394, 0.9394], ["Dy", 0.6481, 0.9859, 0.6269], ["O", 0.6396, 0.8301, 0.6567], ["O", 0.8015, 0.8475, 0.7824], ["O", 0.0609, 0.2154, 0.8467], ["O", 0.5068, 0.4884, 0.9654], ["Sr", 0.5393, 0.0699, 0.8104], ["O", 0.5, 0.0186, 0.9642], ["Sr", 0.6548, 0.8909, 0.7521], ["O", 0.0622, 0.1652, 0.9143], ["Sr", 0.2775, 0.4034, 0.9399], ["Sr", 0.3182, 0.0052, 0.8673], ["Sr", 0.3654, 0.8065, 0.9326], ["O", 0.2209, 0.167, 0.6552], ["O", 0.4571, 0.4168, 0.7756]]}, "structure_after_r2scan": {"lattice_angstrom": [[9.228, 5.328, 0.0], [-9.228, 5.328, 0.0], [0.0, 0.0, 48.413]], "sites_fractional": [["Si", 0.9985, 0.5021, 0.5682], ["Si", 0.1687, 0.8406, 0.5674], ["Si", 0.9969, 0.9982, 0.556], ["Si", 0.1681, 0.3372, 0.5681], ["Si", 0.3333, 0.6683, 0.5674], ["Si", 0.3371, 0.1681, 0.5667], ["Si", 0.4999, 0.5031, 0.5661], ["Si", 0.6655, 0.8305, 0.5647], ["Si", 0.4996, 0.9985, 0.5666], ["Si", 0.6593, 0.3318, 0.567], ["Si", 0.8291, 0.6626, 0.5656], ["Si", 0.8336, 0.1698, 0.5679], ["C", 0.1653, 0.67, 0.5546], ["C", 0.3349, 0.0019, 0.5532], ["C", 0.1663, 0.1675, 0.5538], ["C", 0.3317, 0.5006, 0.5534], ["C", 0.4998, 0.8328, 0.5529], ["C", 0.4969, 0.3351, 0.5526], ["C", 0.6665, 0.6664, 0.5521], ["C", 0.8315, 0.0024, 0.5526], ["C", 0.6668, 0.1669, 0.5539], ["C", 0.8316, 0.4977, 0.5536], ["C", 0.9983, 0.8314, 0.5524], ["C", 0.0007, 0.3353, 0.5548], ["Si", 0.1666, 0.6673, 0.5152], ["Si", 0.3344, 0.0003, 0.5145], ["Si", 0.1679, 0.1682, 0.5135], ["Si", 0.3326, 0.5002, 0.5147], ["Si", 0.4991, 0.8324, 0.5144], ["Si", 0.4997, 0.3335, 0.5143], ["Si", 0.6657, 0.6654, 0.5138], ["Si", 0.8318, 0.0008, 0.5131], ["Si", 0.667, 0.1672, 0.5149], ["Si", 0.8327, 0.4987, 0.5147], ["Si", 0.9998, 0.8316, 0.5131], ["Si", 0.0001, 0.3345, 0.5151], ["C", 0.1667, 0.5, 0.5011], ["C", 0.3333, 0.8333, 0.5011], ["C", 0.1667, 1.0, 0.5011], ["C", 0.3333, 0.3333, 0.5011], ["C", 0.5, 0.6667, 0.5011], ["C", 0.5, 0.1667, 0.5011], ["C", 0.6667, 0.5, 0.5011], ["C", 0.8333, 0.8333, 0.5011], ["C", 0.6667, 1.0, 0.5011], ["C", 0.8333, 0.3333, 0.5011], ["C", 0.0, 0.6667, 0.5011], ["C", 0.0, 0.1667, 0.5011], ["Si", 0.1667, 0.5, 0.462], ["Si", 0.3333, 0.8333, 0.462], ["Si", 0.1667, 1.0, 0.462], ["Si", 0.3333, 0.3333, 0.462], ["Si", 0.5, 0.6667, 0.462], ["Si", 0.5, 0.1667, 0.462], ["Si", 0.6667, 0.5, 0.462], ["Si", 0.8333, 0.8333, 0.462], ["Si", 0.6667, 1.0, 0.462], ["Si", 0.8333, 0.3333, 0.462], ["Si", 0.0, 0.6667, 0.462], ["Si", 0.0, 0.1667, 0.462], ["C", 0.1667, 0.6667, 0.449], ["C", 0.3333, 0.0, 0.449], ["C", 0.1667, 0.1667, 0.449], ["C", 0.3333, 0.5, 0.449], ["C", 0.5, 0.8333, 0.449], ["C", 0.5, 0.3333, 0.449], ["C", 0.6667, 0.6667, 0.449], ["C", 0.8333, 0.0, 0.449], ["C", 0.6667, 0.1667, 0.449], ["C", 0.8333, 0.5, 0.449], ["C", 0.0, 0.8333, 0.449], ["C", 0.0, 0.3333, 0.449], ["Si", 0.1667, 0.6667, 0.41], ["Si", 0.3333, 0.0, 0.41], ["Si", 0.1667, 0.1667, 0.41], ["Si", 0.3333, 0.5, 0.41], ["Si", 0.5, 0.8333, 0.41], ["Si", 0.5, 0.3333, 0.41], ["Si", 0.6667, 0.6667, 0.41], ["Si", 0.8333, 0.0, 0.41], ["Si", 0.6667, 0.1667, 0.41], ["Si", 0.8333, 0.5, 0.41], ["Si", 0.0, 0.8333, 0.41], ["Si", 0.0, 0.3333, 0.41], ["C", 1.0, 0.5, 0.3971], ["C", 0.1667, 0.8333, 0.3971], ["C", 0.0, 0.0, 0.3971], ["C", 0.1667, 0.3333, 0.3971], ["C", 0.3333, 0.6667, 0.3971], ["C", 0.3333, 0.1667, 0.3971], ["C", 0.5, 0.5, 0.3971], ["C", 0.6667, 0.8333, 0.3971], ["C", 0.5, 1.0, 0.3971], ["C", 0.6667, 0.3333, 0.3971], ["C", 0.8333, 0.6667, 0.3971], ["C", 0.8333, 0.1667, 0.3971], ["Si", 1.0, 0.5, 0.358], ["Si", 0.1667, 0.8333, 0.358], ["Si", 0.0, 0.0, 0.358], ["Si", 0.1667, 0.3333, 0.358], ["Si", 0.3333, 0.6667, 0.358], ["Si", 0.3333, 0.1667, 0.358], ["Si", 0.5, 0.5, 0.358], ["Si", 0.6667, 0.8333, 0.358], ["Si", 0.5, 1.0, 0.358], ["Si", 0.6667, 0.3333, 0.358], ["Si", 0.8333, 0.6667, 0.358], ["Si", 0.8333, 0.1667, 0.358], ["C", 0.1667, 0.6667, 0.345], ["C", 0.3333, 0.0, 0.345], ["C", 0.1667, 0.1667, 0.345], ["C", 0.3333, 0.5, 0.345], ["C", 0.5, 0.8333, 0.345], ["C", 0.5, 0.3333, 0.345], ["C", 0.6667, 0.6667, 0.345], ["C", 0.8333, 0.0, 0.345], ["C", 0.6667, 0.1667, 0.345], ["C", 0.8333, 0.5, 0.345], ["C", 0.0, 0.8333, 0.345], ["C", 0.0, 0.3333, 0.345], ["H", 0.1667, 0.6667, 0.3229], ["H", 0.3333, 0.0, 0.3229], ["H", 0.1667, 0.1667, 0.3229], ["H", 0.3333, 0.5, 0.3229], ["H", 0.5, 0.8333, 0.3229], ["H", 0.5, 0.3333, 0.3229], ["H", 0.6667, 0.6667, 0.3229], ["H", 0.8333, 0.0, 0.3229], ["H", 0.6667, 0.1667, 0.3229], ["H", 0.8333, 0.5, 0.3229], ["H", 0.0, 0.8333, 0.3229], ["H", 0.0, 0.3333, 0.3229], ["Si", 0.0037, 0.4984, 0.9993], ["Si", 0.1656, 0.8303, 0.9988], ["Si", 0.9987, 0.9968, 0.9995], ["Si", 0.1664, 0.3309, 0.0086], ["Si", 0.3301, 0.6611, 0.9986], ["Si", 0.335, 0.1665, 0.9989], ["Si", 0.5059, 0.4997, 0.9987], ["Si", 0.667, 0.8339, 0.9975], ["Si", 0.4956, 0.9976, 0.9969], ["Si", 0.6692, 0.3337, 0.0084], ["Si", 0.8341, 0.6702, 0.9992], ["Si", 0.833, 0.166, 0.9987], ["C", 0.1668, 0.6646, 0.0129], ["C", 0.3324, 0.9993, 0.0121], ["C", 0.1672, 0.164, 0.0132], ["C", 0.3364, 0.4975, 0.013], ["C", 0.4985, 0.8318, 0.0111], ["C", 0.501, 0.3326, 0.0134], ["C", 0.6668, 0.6675, 0.0123], ["C", 0.833, 0.0002, 0.0123], ["C", 0.6657, 0.1639, 0.0124], ["C", 0.8367, 0.5018, 0.0128], ["C", 0.0007, 0.8328, 0.013], ["C", 0.9988, 0.3312, 0.0134], ["Si", 0.1672, 0.667, 0.0514], ["Si", 0.333, 0.9991, 0.0511], ["Si", 0.1663, 0.1648, 0.0527], ["Si", 0.3348, 0.5009, 0.0525], ["Si", 0.4991, 0.8332, 0.0506], ["Si", 0.4998, 0.3331, 0.0527], ["Si", 0.6669, 0.6676, 0.0512], ["Si", 0.8328, 0.9992, 0.0512], ["Si", 0.6656, 0.1644, 0.0523], ["Si", 0.8348, 0.5018, 0.0525], ["Si", 0.9996, 0.8332, 0.0515], ["Si", 0.9993, 0.3328, 0.0528], ["C", 0.1667, 0.5, 0.0649], ["C", 0.3333, 0.8333, 0.0649], ["C", 0.1667, 1.0, 0.0649], ["C", 0.3333, 0.3333, 0.0649], ["C", 0.5, 0.6667, 0.0649], ["C", 0.5, 0.1667, 0.0649], ["C", 0.6667, 0.5, 0.0649], ["C", 0.8333, 0.8333, 0.0649], ["C", 0.6667, 1.0, 0.0649], ["C", 0.8333, 0.3333, 0.0649], ["C", 0.0, 0.6667, 0.0649], ["C", 0.0, 0.1667, 0.0649], ["Si", 0.1667, 0.5, 0.104], ["Si", 0.3333, 0.8333, 0.104], ["Si", 0.1667, 1.0, 0.104], ["Si", 0.3333, 0.3333, 0.104], ["Si", 0.5, 0.6667, 0.104], ["Si", 0.5, 0.1667, 0.104], ["Si", 0.6667, 0.5, 0.104], ["Si", 0.8333, 0.8333, 0.104], ["Si", 0.6667, 1.0, 0.104], ["Si", 0.8333, 0.3333, 0.104], ["Si", 0.0, 0.6667, 0.104], ["Si", 0.0, 0.1667, 0.104], ["C", 0.1667, 0.6667, 0.117], ["C", 0.3333, 0.0, 0.117], ["C", 0.1667, 0.1667, 0.117], ["C", 0.3333, 0.5, 0.117], ["C", 0.5, 0.8333, 0.117], ["C", 0.5, 0.3333, 0.117], ["C", 0.6667, 0.6667, 0.117], ["C", 0.8333, 0.0, 0.117], ["C", 0.6667, 0.1667, 0.117], ["C", 0.8333, 0.5, 0.117], ["C", 0.0, 0.8333, 0.117], ["C", 0.0, 0.3333, 0.117], ["Si", 0.1667, 0.6667, 0.156], ["Si", 0.3333, 0.0, 0.156], ["Si", 0.1667, 0.1667, 0.156], ["Si", 0.3333, 0.5, 0.156], ["Si", 0.5, 0.8333, 0.156], ["Si", 0.5, 0.3333, 0.156], ["Si", 0.6667, 0.6667, 0.156], ["Si", 0.8333, 0.0, 0.156], ["Si", 0.6667, 0.1667, 0.156], ["Si", 0.8333, 0.5, 0.156], ["Si", 0.0, 0.8333, 0.156], ["Si", 0.0, 0.3333, 0.156], ["C", 1.0, 0.5, 0.1689], ["C", 0.1667, 0.8333, 0.1689], ["C", 0.0, 0.0, 0.1689], ["C", 0.1667, 0.3333, 0.1689], ["C", 0.3333, 0.6667, 0.1689], ["C", 0.3333, 0.1667, 0.1689], ["C", 0.5, 0.5, 0.1689], ["C", 0.6667, 0.8333, 0.1689], ["C", 0.5, 1.0, 0.1689], ["C", 0.6667, 0.3333, 0.1689], ["C", 0.8333, 0.6667, 0.1689], ["C", 0.8333, 0.1667, 0.1689], ["Si", 1.0, 0.5, 0.208], ["Si", 0.1667, 0.8333, 0.208], ["Si", 0.0, 0.0, 0.208], ["Si", 0.1667, 0.3333, 0.208], ["Si", 0.3333, 0.6667, 0.208], ["Si", 0.3333, 0.1667, 0.208], ["Si", 0.5, 0.5, 0.208], ["Si", 0.6667, 0.8333, 0.208], ["Si", 0.5, 1.0, 0.208], ["Si", 0.6667, 0.3333, 0.208], ["Si", 0.8333, 0.6667, 0.208], ["Si", 0.8333, 0.1667, 0.208], ["C", 0.1667, 0.6667, 0.2211], ["C", 0.3333, 0.0, 0.2211], ["C", 0.1667, 0.1667, 0.2211], ["C", 0.3333, 0.5, 0.2211], ["C", 0.5, 0.8333, 0.2211], ["C", 0.5, 0.3333, 0.2211], ["C", 0.6667, 0.6667, 0.2211], ["C", 0.8333, 0.0, 0.2211], ["C", 0.6667, 0.1667, 0.2211], ["C", 0.8333, 0.5, 0.2211], ["C", 0.0, 0.8333, 0.2211], ["C", 0.0, 0.3333, 0.2211], ["H", 0.1667, 0.6667, 0.2432], ["H", 0.3333, 0.0, 0.2432], ["H", 0.1667, 0.1667, 0.2432], ["H", 0.3333, 0.5, 0.2432], ["H", 0.5, 0.8333, 0.2432], ["H", 0.5, 0.3333, 0.2432], ["H", 0.6667, 0.6667, 0.2432], ["H", 0.8333, 0.0, 0.2432], ["H", 0.6667, 0.1667, 0.2432], ["H", 0.8333, 0.5, 0.2432], ["H", 0.0, 0.8333, 0.2432], ["H", 0.0, 0.3333, 0.2432], ["Dy", 0.9788, 0.6279, 0.9391], ["Sr", 0.3272, 0.4912, 0.7507], ["O", 0.8328, 0.6663, 0.5987], ["O", 0.5782, 0.6424, 0.7175], ["O", 0.771, 0.896, 0.902], ["O", 0.3812, 0.4986, 0.8403], ["O", 0.6358, 0.3248, 0.5996], ["Dy", 0.617, 0.2912, 0.765], ["O", 0.6791, 0.8421, 0.9641], ["O", 0.1187, 0.0763, 0.7835], ["O", 0.4238, 0.1597, 0.9053], ["O", 0.0322, 0.5147, 0.8423], ["O", 0.1502, 0.8925, 0.7352], ["O", 0.9992, 0.5019, 0.6024], ["O", 0.862, 0.646, 0.7016], ["O", 0.3271, 0.1685, 0.6], ["O", 0.2807, 0.6704, 0.7251], ["O", 0.3241, 0.4695, 0.6568], ["Sr", 0.8363, 0.8619, 0.6902], ["Dy", 0.9516, 0.4521, 0.7996], ["O", 0.409, 0.5734, 0.9074], ["Dy", 0.2831, 0.8174, 0.7571], ["Sr", 0.2719, 0.2591, 0.816], ["O", 0.0647, 0.9013, 0.859], ["O", 0.1884, 0.2581, 0.7301], ["Dy", 0.6877, 0.6875, 0.6283], ["O", 0.3181, 0.6292, 0.9661], ["Sr", 0.9714, 0.173, 0.7637], ["O", 0.8186, 0.0387, 0.7212], ["O", 0.1255, 0.4196, 0.7838], ["O", 0.9111, 0.8542, 0.6448], ["O", 0.4431, 0.1812, 0.8368], ["Sr", 0.6591, 0.6541, 0.9303], ["Sr", 0.7495, 0.1924, 0.6978], ["Sr", 0.5296, 0.3691, 0.87], ["O", 0.2196, 0.712, 0.6561], ["O", 0.6461, 0.3214, 0.7212], ["O", 0.009, 0.0058, 0.9663], ["O", 0.3415, 0.188, 0.9661], ["Dy", 0.261, 0.1189, 0.7502], ["Dy", 0.6399, 0.4937, 0.6989], ["O", 0.1744, 0.3314, 0.602], ["O", 0.5089, 0.5182, 0.5995], ["Sr", 0.1972, 0.0143, 0.9321], ["Sr", 0.7824, 0.3438, 0.6342], ["Sr", 0.1651, 0.4218, 0.8688], ["Sr", 0.0754, 0.6158, 0.6967], ["Sr", 0.934, 0.6381, 0.87], ["Sr", 0.139, 0.2665, 0.6834], ["Sr", 0.0066, 0.7034, 0.6326], ["Sr", 0.5565, 0.7199, 0.8666], ["Dy", 0.976, 0.0251, 0.8754], ["O", 0.1603, 0.8199, 0.9656], ["Sr", 0.9109, 0.7052, 0.7513], ["O", 0.7835, 0.4997, 0.7829], ["Dy", 0.1858, 0.5184, 0.63], ["O", 0.7109, 0.6111, 0.852], ["O", 0.983, 0.382, 0.6698], ["O", 0.6823, 0.8382, 0.5979], ["O", 0.7712, 0.2249, 0.7857], ["O", 0.1035, 0.7044, 0.7872], ["Sr", 0.6236, 0.5698, 0.8048], ["Sr", 0.2847, 0.6488, 0.8172], ["Sr", 0.3518, 0.9983, 0.6373], ["O", 0.4407, 0.8513, 0.8488], ["O", 0.9966, 0.4822, 0.9664], ["O", 0.4479, 0.7898, 0.7818], ["Dy", 0.409, 0.3504, 0.6315], ["O", 0.8333, 0.1567, 0.6018], ["O", 0.4286, 0.0587, 0.7662], ["O", 0.7783, 0.5066, 0.9143], ["O", 0.6264, 0.4784, 0.6537], ["O", 0.8367, 0.668, 0.9661], ["O", 0.8311, 0.1769, 0.9656], ["O", 0.612, 0.1119, 0.6561], ["Sr", 0.4262, 0.6945, 0.6836], ["O", 0.1464, 0.7597, 0.9091], ["Sr", 0.0711, 0.0619, 0.6175], ["Sr", 0.0078, 0.8612, 0.8089], ["O", 0.1597, 0.8654, 0.6003], ["O", 0.4965, 0.9882, 0.6], ["O", 0.3322, 0.6662, 0.6005], ["Sr", 0.5845, 0.2596, 0.9408], ["Dy", 0.8613, 0.0305, 0.9392], ["Dy", 0.6559, 0.9844, 0.6267], ["O", 0.6388, 0.8218, 0.6569], ["O", 0.7903, 0.794, 0.7816], ["O", 0.062, 0.1967, 0.8483], ["O", 0.5057, 0.4864, 0.9657], ["Sr", 0.5435, 0.0333, 0.8102], ["O", 0.4987, 0.0106, 0.9638], ["Sr", 0.6452, 0.8419, 0.7514], ["O", 0.0671, 0.1509, 0.9138], ["Sr", 0.2785, 0.4009, 0.9414], ["Sr", 0.3218, 0.9746, 0.8676], ["Sr", 0.3763, 0.7967, 0.931], ["O", 0.2427, 0.1557, 0.654], ["O", 0.4423, 0.3486, 0.7729]]}, "definitions": "The barrier for holes is the channel's valence edge less the insulator's, and that for electrons is the insulator's conduction edge less the channel's. By our own rule, the glass's valence edge passes over one filled level for every 20 anions, which in oxides usually puts it 0.2 to 0.7 eV under the highest, and with nitrogen can put it further. Its conduction edge passes over up to as many empty levels that are spread over fewer than ten atoms.", "run_times": ["r²SCAN and HSE06 on the channel's crystal in our DFT code (8 atoms): 8 s on 16 vCPUs (Intel Xeon).", "melt, quench and vibrations of the glass with PET-MAD, 6 runs (99 atoms): 1,023 to 1,718 s each on 4 vCPUs (AMD EPYC, Intel Xeon).", "r²SCAN relaxation of the glass in our DFT code, 6 runs (99 atoms): 193 to 732 s each on 16 vCPUs (Intel Xeon).", "levels of the glass in our DFT code, once with HSE06 and twice with dielectric-dependent PBE0, 6 runs (99 atoms): 386 to 774 s each on 16 vCPUs (Intel Xeon).", "melt and quench of the insulator on the channel with PET-MAD, 10 runs (266 atoms): 565 to 1,696 s each on 16 vCPUs (AMD EPYC, Intel Xeon).", "r²SCAN relaxation of the stack in our DFT code, 10 runs (362 atoms): 234 to 939 s each on 16 vCPUs (AMD EPYC, Intel Xeon)."]}